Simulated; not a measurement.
{"formula": "SiC", "space_group": "R3m", "property": "band gap under pressure", "method": {"name": "r²SCAN, from cells of slightly less and more volume with the shape and atoms relaxed, at 0 K", "program": "our DFT code", "known_error": "In our tests of r²SCAN on nine mostly stiff crystals without moments, the gap's dE/d ln V was on average 1.0 eV from the measured one and its dE/dP 7 meV per GPa, though a soft crystal's error per GPa can be many times that."}, "notes": ["The remaining notes are on the crystal's structure and ground state.", "The gap in r²SCAN is typically 20 to 30% too narrow, by our tests."], "caution": "Some of these results are doubtful; see the notes after them.", "values": {"gap_slope_with_pressure_meV_per_GPa": -0.6, "gap_slope_with_log_volume_eV": 0.14, "least_direct_gap_slope_with_log_volume_eV": -0.23, "hydrostatic_bulk_modulus_GPa": 228}, "measured": ["Measured on SiC (phase not stated): bulk modulus 226.5 GPa (ceramic, hot-pressed with AlN sintering aid, ultrasonic).", "Measured on SiC (phase not stated): bulk modulus 224 GPa.", "Measured on SiC (zinc-blende (B3, 3C), F-43m): bulk modulus 228 GPa (powder, 300 K, in situ synchrotron XRD).", "Measured on SiC (3C, F-43m): pressure slope of the gap -3.4 meV/GPa (from re-analysis of measured pressure data).", "Measured on SiC (3C, F-43m): pressure slope of the gap -4 meV/GPa (indirect gap, initial slope at zero pressure, corrected for TO(X) phonon shift, optical absorption).", "Measured on SiC (3C, F-43m): pressure slope of the gap -3.4 meV/GPa (indirect gap, linear coefficient, optical absorption)."], "structure": {"cell": {"a": 3.079, "c": 52.864}, "sites": [["Si", "3a", 0, 0, 0], ["Si", "3a", 0, 0, 0.0953], ["Si", "3a", 0, 0, 0.2381], ["Si", "3a", 0, 0, 0.381], ["Si", "3a", 0, 0, 0.5238], ["Si", "3a", 0, 0, 0.6191], ["Si", "3a", 0, 0, 0.8095], ["C", "3a", 0, 0, 0.0357], ["C", "3a", 0, 0, 0.131], ["C", "3a", 0, 0, 0.2739], ["C", "3a", 0, 0, 0.4168], ["C", "3a", 0, 0, 0.5595], ["C", "3a", 0, 0, 0.6548], ["C", "3a", 0, 0, 0.8453]], "relaxed_in": "r²SCAN", "starting_structure": "a calculated one from the Materials Project"}, "ground_state": {"method": "r²SCAN", "program": "our DFT code", "energy_above_hull_meV_per_atom": 0, "band_gap_eV": 2.21, "magnetic_order": "none"}, "notes_on_the_results": {"notes": ["With 2% less and more volume (steps of 0.02 in ln V), and the shape and atoms relaxed, the pressure changes by +4.73 and −4.38 GPa, which is a bulk modulus of 228 GPa. Each 1% of volume changes a by 0.33% and c by 0.33%.", "The r²SCAN gap changes by −3 meV when squeezed and by +3 meV when stretched, so dE/d ln V is 0.14 eV and dE/dP is −0.6 meV per GPa.", "The least direct gap changes by +4 meV when squeezed and by −5 meV when stretched, so its dE/d ln V is −0.23 eV and its dE/dP is 1.0 meV per GPa.", "A slope of under 1 eV in the volume is within the method's error, so even its sign is unsure.", "The remaining notes are on the crystal's structure and ground state.", "Another structure of this formula is level with the crystal within the error of its estimate. The estimate rests on a stored DFT result in VASP's r²SCAN, shifted by a fit to the scale of our DFT code's r²SCAN. Only the shift depends on a structure that a learned potential relaxed."]}, "run_times": {"this_property": ["Our DFT code, r²SCAN relaxation in a fixed cell, 5 runs (14 atoms, 361 k-points): from 6 s (1 step) to 11 s (2 steps) on 16 vCPUs (AMD EPYC), summing to 42 s.", "Our DFT code, r²SCAN single point with band energies, 3 runs (14 atoms, 64 k-points, bands at 30 k-points): 18 s each on 4 vCPUs (Intel Xeon), summing to 54 s.", "Together these used 15 vCPU-minutes."]}}